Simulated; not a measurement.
{"formula": "Na2PtSe2", "space_group": "Cmc2_1", "property": "point defect", "of": {"defect": "Pt on Na's site", "site": ["Na", "4a", 0, 0.0618, 0]}, "method": {"name": "HSE06 supercell at one k-point, with the atoms held where r²SCAN left them after a search in PBEsol, and corrected for its size", "program": "VASP 6.6.1, with our DFT code for the band gap and the permittivities, our DFT code for the step to the valence-band top, and pydefect 0.10.1 for the correction", "known_error": "This sort of defect wasn't checked systematically, but donors' levels deeper than 0.1 eV were 0.3 eV from measured ones on average, and anion vacancies' 0.5 eV. Any check of this hybrid's levels against measurement, here or in the notes, used r²SCAN's step from the supercell's highest filled level to the valence-band top. None was repeated with the hybrid's own step, which is used here. That step is calculated in our DFT code, and is taken to be the same in VASP."}, "notes": ["Where Pt has a partly filled d or f shell, its levels are less sure, since its structures and spins come from semilocal functionals, and a hybrid too can misplace such a shell.", "Each charge's spin was chosen at a k-point that splits degenerate levels, and in PBEsol unless another came close there, so a higher one may be the true one. Only the nearest neighbours are listed, so longer bonds may be left out.", "The remaining notes are on the crystal's structure and ground state.", "The gap in r²SCAN is typically 20 to 30% too narrow, by our tests."], "values": {"host_band_gap_eV": 1.83, "stable_charges": [1, 0, -1], "transition_levels": [{"charges": "+1/0", "above_valence_band_eV": 0.79, "below_conduction_band_eV": 1.04}, {"charges": "0/-1", "above_valence_band_eV": 1.14, "below_conduction_band_eV": 0.69}]}, "structure": {"cell": {"a": 3.709, "b": 10.748, "c": 11.309}, "sites": [["Na", "4a", 0, 0.0618, 0], ["Na", "4a", 0, 0.3253, 0.2287], ["Pt", "4a", 0, 0.3632, 0.882], ["Se", "4a", 0, 0.0511, 0.2611], ["Se", "4a", 0, 0.2225, 0.503]], "relaxed_in": "r²SCAN", "starting_structure": "a calculated one from the Materials Project"}, "ground_state": {"method": "r²SCAN", "program": "our DFT code", "energy_above_hull_meV_per_atom": 0, "magnetic_order": "none"}, "notes_on_the_results": {"notes": ["Charges from +3 to −1 were calculated, in a supercell of 50 atoms whose images lie 10.7 Å apart. There, at one mean-value k-point, away from Γ, VASP relaxed 18 defect structures with PBEsol, and then, with r²SCAN, the best at each charge that the defect held. A relaxation stops, often at its first step in the second functional, once it is predicted to gain under 4 meV more in the first or 8 meV in the second, and that gain is counted. One that runs out of steps may have up to 50 meV left. The size correction (after Kumagai and Oba) uses a static permittivity of 7.9 to 16.2 by axis. Of two sites it is on the one that is lowest at a charge of +1, by 0.27 eV in PBEsol. Its other charges were started only there, and on another site its levels may differ.", "VASP then ran HSE06 on four of the defect's structures and on the perfect cell, with the atoms held. Those are the states that were stable in r²SCAN or might become so, with any other spin that lay lowest in PBEsol but that neither of the two could hold, and the hybrid hasn't tested any other charge. The valence-band top is the perfect cell's highest level, moved by HSE06's own step from its k-point to the true top, and the gap of 1.8 eV is HSE06's by our DFT code. These values leave out spin–orbit coupling, which narrows the ground state's gap by 0.02 eV. The step from the perfect cell's highest filled level to the valence-band top is 0.20 eV, by two HSE06 runs in our DFT code on r²SCAN's structures: the perfect supercell at its one k-point, and the crystal's own cell on a k-mesh. Having only one k-point shifts that level, usually downwards through the exact exchange, and counting the step from it cancels that error.", "As the Fermi level rises through the gap, the defect's charge goes from +1 to 0, then −1. (+1/0) lies 0.79 eV above the valence-band top and 1.04 eV below the conduction-band bottom. (0/−1) lies 1.14 eV above the valence-band top and 0.69 eV below the conduction-band bottom.", "Counting from the valence-band top, the study from r²SCAN's energies, in the same gap, has (+1/0) at 0.60 eV; (0/−1) at 1.23 eV.", "At a charge of +1, it has 4 Se at 2.50 to 2.59 Å and 1 Pt at 2.94 Å, where Na had 5 Se at 2.95 to 3.06 Å and 3 Pt at 3.13 to 3.50 Å (of which 2 Pt are now 3.42 to 3.86 Å away and 1 Se is now 3.51 Å away), and lies 0.5 Å off the site, and 2 Se atoms have moved 0.5 to 0.7 Å towards the defect's site. At a charge of 0, with one unpaired electron and 47% of the atoms' spin on one Pt, it has 2 Se at 2.43 Å, 1 Na at 2.77 Å and 2 Pt at 2.83 Å, where Na had 5 Se at 2.95 to 3.06 Å and 3 Pt at 3.13 to 3.50 Å (of which 1 Pt is now 3.83 Å away and 3 Se are now 3.38 to 4.18 Å away), and lies 1.4 Å off the site. At a charge of −1, it has 2 Se at 2.43 Å, 1 Na at 2.75 Å and 2 Pt at 2.96 Å, where Na had 5 Se at 2.95 to 3.06 Å and 3 Pt at 3.13 to 3.50 Å (of which 1 Pt is now 3.83 Å away and 3 Se are now 3.36 to 4.17 Å away), and lies 1.4 Å off the site.", "The remaining notes are on the crystal's structure and ground state.", "An estimate puts this formula's other structure higher. It rests on a stored DFT result in our DFT code's r²SCAN+rVV10, shifted by a fit to the scale of our DFT code's r²SCAN. Only the shift depends on a structure that a learned potential relaxed."]}, "run_times": {"this_property": ["Our DFT code, r²SCAN single point (10 atoms, 48 k-points): 9 s on 4 vCPUs (AMD EPYC).", "Our DFT code, HSE06 single point with band energies (10 atoms, 96 k-points, bands at 4 k-points): 2.0 min on 16 vCPUs (AMD EPYC).", "Our DFT code, r²SCAN single point with band energies (10 atoms, 96 k-points, bands at 4 k-points): 14 s on 4 vCPUs (AMD EPYC).", "Our DFT code, r²SCAN DFPT Γ-point phonons, permittivity and Born charges with their ground state (10 atoms, 80 k-points, further k-points of its own for the field's response): 51 s on 16 vCPUs (AMD EPYC).", "pydefect, finite-size charge corrections, 22 runs: 2 to 4 s each on 4 vCPUs, summing to 49 s.", "Our DFT code, HSE06 single point of the perfect supercell for the step to the valence-band top (50 atoms, 1 k-point): 40 s on 16 vCPUs (Intel Xeon).", "Our DFT code, HSE06 single point with band edges for the step to the valence-band top (10 atoms, 105 k-points): 65 s on 16 vCPUs (Intel Xeon).", "Its runs, timed or not, include those on the perfect crystal, and the semilocal search for the defect's structures."]}}